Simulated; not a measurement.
{"material": "amorphous Zn₆₀In₂₄W₁₆ oxide", "family": "amorphous oxide semiconductors", "design": {"base": "Zn", "second": "W", "second_percent": 16, "third": "In", "third_percent": 24, "fourth": null, "fourth_percent": 0}, "nominal_atomic_percent": {"In": 9.84, "O": 59.02, "W": 6.56, "Zn": 24.59}, "method": "One cell of this glass, which learned potentials quenched from the melt and DFT then relaxed. One cell's values scatter about the glass's. Springs kept the hot anions from pairing. So fast a quench leaves more disorder than a real glass has, and the composition may really crystallise or unmix. VASP then calculated the cells in r²SCAN+rVV10 at one k-point, without spin. A cell counts as relaxed if no force is over 0.15 eV/Å. A learned potential proposes how the ions follow a strain or a field, and directions in which it slides are pinned. That can leave one cell's modulus a fifth too high. The moduli are Voigt's averages, an upper bound. Neighbours are counted within 1.32 times the cation's usual distance to its three nearest anions, and their means are over the cations. The mean bond length averages each kind of bond's median. The formation energy is from the elements' crystals and molecules, whose runs had their own cutoff and k-meshes, with no correction. The electrons' responses are plain r²SCAN's. ε∞ is from our DFT code, by perturbation theory on a 3×3×3 mesh, with the cells as VASP had relaxed them. The ions' part of κ is VASP's, with Born charges from a finite field at one k-point. The spectrum is VASP's, of independent electrons on a 3×3×3 mesh, with the empty bands raised by HSE06's shift. Tauc's line is fitted where α is 30,000 to 200,000 per cm, and no gap is given where it ends well below the cells' lowest transitions. The index is at 633 nm, from our DFT code's ε∞, with that spectrum's dispersion.", "check_against_measurements": {"summary": "Against measurements on dense films and bulk glasses of oxides and oxynitrides, this method's mean error, and its root-mean-square error in a change, were: density 1% low and 5% (45 cases); Young's modulus 18% low and 21% (29 cases); index 1% high and 3% (34 cases); dielectric constant κ 3% low and 37% (76 cases); Tauc gap 13% low and 23% (31 cases, and 1 with no value). Over amorphous materials of all sorts, they were 1% high and 2% for 50 bond lengths, and 1% high and 13% for 53 coordination numbers. No formation energy or thermal conductivity was compared. Those cases had ε∞ from VASP's finite field at one k-point, so the index and κ with our DFT code's ε∞ haven't been compared with measurements.", "properties": {"density": {"bar": "met", "least_change_taken_as_resolved": "12%"}, "Young's modulus": {"bar": "missed, with an error in a change of 21% (23% among films), against a bar of 11% and 64% for predicting no change", "least_change_taken_as_resolved": "26%"}, "refractive index": {"bar": "missed, with an error in a change of 4.1% among films, against a bar of 3.5% and 19% for predicting no change", "least_change_taken_as_resolved": "7%"}, "dielectric constant κ": {"bar": "missed, with an error in a change of 37% (45% among films), against a bar of 15% and 90% for predicting no change", "least_change_taken_as_resolved": "57%"}, "mean bond length": {"bar": "missed, with an error in a change of 2.7% among films, against a bar of 2% and 22% for predicting no change", "least_change_taken_as_resolved": "4%"}, "mean coordination number": {"bar": "missed, with an error in a change of 13% (15% among films), against a bar of 10% and 69% for predicting no change", "least_change_taken_as_resolved": "17%"}}}, "atoms_in_the_cell": {"In": 10, "O": 61, "W": 7, "Zn": 25}, "density_g_per_cm3": 6.585, "youngs_modulus_gpa": 100.683, "mean_coordination": 4.929, "mean_bond_length_angstrom": 2.028, "formation_energy_ev_per_atom": -1.821, "static_dielectric_constant": 17.231, "refractive_index": 2.144, "tauc_gap_ev": 3.423, "bulk_modulus_gpa": 100.931, "shear_modulus_gpa": 37.744, "electronic_dielectric_constant": 4.365, "hse06_gap_between_levels_at_gamma_ev": 3.224, "failures": [], "structure_from_the_learned_potential": {"cubic_cell_side_angstrom": 10.88, "positions_angstrom": {"In": [[5.997, 5.046, 7.607], [3.342, 8.175, 6.991], [4.671, 0.156, 6.722], [10.542, 8.829, 6.682], [3.181, 4.844, 2.404], [10.687, 4.472, 3.323], [10.698, 3.274, 8.056], [8.606, 6.737, 9.101], [3.089, 5.456, 9.751], [8.981, 7.269, 3.695]], "O": [[0.135, 0.398, 1.835], [1.898, 1.459, 0.238], [5.303, 7.227, 7.581], [7.777, 6.164, 7.198], [4.04, 7.353, 10.225], [6.489, 6.495, 9.982], [10.758, 6.601, 2.816], [0.755, 1.806, 6.939], [9.013, 6.857, 0.257], [0.712, 7.338, 5.527], [4.425, 4.289, 8.746], [2.82, 9.894, 0.18], [3.708, 3.405, 4.008], [8.71, 8.183, 5.705], [6.672, 3.194, 3.212], [1.677, 9.542, 7.026], [8.898, 5.193, 4.359], [4.135, 9.475, 5.365], [2.588, 4.102, 6.483], [3.791, 3.967, 0.536], [8.986, 2.858, 6.65], [3.319, 1.041, 8.177], [4.585, 9.089, 2.56], [3.258, 6.667, 5.537], [0.367, 10.779, 9.615], [1.603, 5.177, 4.299], [10.276, 7.732, 8.404], [7.281, 8.447, 8.469], [5.332, 0.57, 3.829], [7.685, 1.224, 1.05], [10.488, 10.544, 5.134], [0.436, 2.586, 4.251], [4.491, 9.452, 8.461], [6.021, 4.489, 5.615], [8.9, 9.075, 2.706], [9.518, 10.53, 7.631], [8.774, 1.445, 3.545], [4.977, 1.423, 10.685], [0.447, 8.897, 0.736], [8.827, 10.031, 10.531], [5.979, 9.288, 10.715], [9.7, 4.83, 9.148], [1.629, 3.638, 9.117], [7.259, 6.636, 2.643], [6.948, 3.546, 8.767], [2.104, 9.467, 3.621], [4.884, 5.735, 3.191], [6.529, 9.786, 6.413], [9.43, 3.526, 1.857], [9.601, 2.004, 9.574], [2.168, 6.468, 7.875], [3.009, 0.803, 5.211], [1.351, 3.721, 1.944], [6.203, 7.428, 5.073], [0.013, 5.03, 6.696], [7.175, 3.901, 0.618], [3.037, 0.837, 2.547], [1.25, 5.791, 10.606], [2.499, 6.901, 2.044], [7.291, 0.674, 8.891], [5.671, 1.875, 6.419]], "W": [[7.031, 8.111, 6.481], [5.621, 8.056, 9.469], [8.033, 2.465, 2.269], [9.02, 0.295, 9.193], [1.095, 10.606, 0.381], [3.873, 10.434, 3.69], [1.627, 5.691, 6.06]], "Zn": [[6.811, 5.098, 3.873], [9.229, 8.621, 0.913], [2.245, 2.621, 5.126], [7.263, 2.255, 7.335], [3.426, 8.267, 1.11], [8.441, 3.674, 10.042], [1.504, 10.464, 5.214], [1.248, 1.838, 2.643], [0.647, 6.926, 1.087], [9.788, 10.585, 3.33], [0.423, 6.247, 8.944], [6.495, 0.26, 10.832], [7.518, 5.79, 0.939], [4.31, 5.117, 4.99], [1.336, 3.511, 0.08], [10.152, 1.61, 5.565], [8.87, 4.809, 6.236], [3.125, 2.949, 8.033], [1.558, 7.594, 3.673], [5.358, 2.497, 4.616], [5.563, 3.394, 10.316], [3.663, 2.016, 1.093], [5.546, 7.525, 3.16], [1.48, 0.375, 7.946], [3.897, 0.072, 9.749]]}}, "structure_relaxed_by_dft": {"cubic_cell_side_angstrom": 10.836, "positions_angstrom": {"In": [[5.979, 5.037, 7.6], [3.338, 8.148, 6.966], [4.661, 0.157, 6.679], [10.492, 8.821, 6.649], [3.147, 4.824, 2.402], [10.641, 4.453, 3.32], [10.663, 3.26, 8.005], [8.585, 6.719, 9.086], [3.089, 5.408, 9.756], [8.918, 7.24, 3.689]], "O": [[0.116, 0.414, 1.82], [1.905, 1.442, 0.205], [5.284, 7.198, 7.562], [7.749, 6.167, 7.174], [4.058, 7.282, 10.226], [6.504, 6.443, 9.942], [10.69, 6.578, 2.818], [0.792, 1.814, 6.87], [9.048, 6.816, 0.285], [0.701, 7.313, 5.501], [4.412, 4.265, 8.714], [2.804, 9.841, 0.17], [3.669, 3.364, 3.969], [8.68, 8.157, 5.671], [6.621, 3.178, 3.182], [1.678, 9.505, 7.006], [8.842, 5.161, 4.334], [4.137, 9.416, 5.334], [2.613, 4.101, 6.446], [3.807, 3.962, 0.548], [8.949, 2.832, 6.635], [3.334, 1.026, 8.137], [4.564, 9.037, 2.516], [3.261, 6.647, 5.512], [0.341, 10.74, 9.561], [1.612, 5.16, 4.263], [10.237, 7.722, 8.366], [7.258, 8.424, 8.456], [5.337, 0.543, 3.79], [7.708, 1.214, 1.024], [10.442, 10.493, 5.101], [0.418, 2.584, 4.243], [4.496, 9.405, 8.475], [6.016, 4.479, 5.604], [8.816, 9.056, 2.722], [9.483, 10.536, 7.582], [8.737, 1.484, 3.542], [4.972, 1.421, 10.675], [0.433, 8.856, 0.74], [8.79, 9.967, 10.48], [6.005, 9.235, 10.719], [9.674, 4.823, 9.099], [1.625, 3.604, 9.072], [7.221, 6.629, 2.607], [6.938, 3.547, 8.749], [2.094, 9.422, 3.601], [4.857, 5.694, 3.177], [6.513, 9.759, 6.403], [9.413, 3.545, 1.827], [9.594, 2.023, 9.561], [2.175, 6.444, 7.845], [3.024, 0.795, 5.184], [1.34, 3.691, 1.93], [6.17, 7.403, 5.044], [0.014, 4.99, 6.642], [7.16, 3.861, 0.646], [3.009, 0.815, 2.527], [1.235, 5.737, 10.563], [2.449, 6.843, 2.018], [7.262, 0.701, 8.865], [5.646, 1.878, 6.38]], "W": [[7.004, 8.071, 6.459], [5.604, 8.039, 9.447], [8.002, 2.488, 2.231], [9.001, 0.31, 9.17], [1.082, 10.561, 0.38], [3.862, 10.373, 3.658], [1.627, 5.685, 6.03]], "Zn": [[6.767, 5.08, 3.84], [9.162, 8.601, 0.936], [2.21, 2.604, 5.144], [7.224, 2.231, 7.329], [3.371, 8.21, 1.1], [8.434, 3.663, 10.02], [1.503, 10.442, 5.187], [1.249, 1.821, 2.66], [0.538, 6.87, 1.045], [9.713, 10.574, 3.304], [0.444, 6.239, 8.896], [6.482, 0.252, 10.806], [7.461, 5.779, 0.91], [4.287, 5.065, 4.987], [1.259, 3.485, 0.068], [10.072, 1.595, 5.528], [8.813, 4.783, 6.213], [3.128, 2.931, 7.989], [1.517, 7.565, 3.622], [5.323, 2.467, 4.565], [5.555, 3.375, 10.282], [3.639, 2.029, 1.109], [5.506, 7.486, 3.139], [1.476, 0.387, 7.921], [3.878, 0.096, 9.736]]}}, "run_times": ["r²SCAN response to a field in our DFT code, 4 runs (99 to 103 atoms): 33 to 34 s each on one H100."]}